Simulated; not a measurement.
{"material": "amorphous C₅₀N₂₅Si₂₅ at 3.194 g/cm³", "family": "covalent amorphous films", "design": {"base": "C", "second": "Si", "second_percent": 25, "third": "N", "third_percent": 25, "fourth": null, "fourth_percent": 0, "packing": 103}, "nominal_atomic_percent": {"C": 50.0, "N": 25.0, "Si": 25.0}, "method": "One cell of this glass, which learned potentials quenched from the melt and DFT then relaxed. One cell's values scatter about the glass's. Springs hindered gas molecules from forming while it was hot, and where there is Si they also hinder any O from bonding to C or H. The density is an input. So fast a quench leaves far more dangling bonds than a real film has, and the composition may really crystallise or unmix. VASP then calculated the cells in r²SCAN+rVV10 at one k-point, without spin. A cell counts as relaxed if no force is over 0.15 eV/Å. A learned potential proposes how the ions follow a strain or a field, and directions in which it slides are pinned. That can leave one cell's modulus a fifth too high. The moduli are Voigt's averages, an upper bound. Neighbours are counted within 0.4 Å of the sum of their covalent radii but not across four-membered rings, and their means are over the atoms other than hydrogen. The mean bond length averages each kind of bond's median, and leaves out bonds to hydrogen. The formation energy is from the elements' crystals and molecules, whose runs had their own cutoff and k-meshes, with no correction. The electrons' responses are plain r²SCAN's. The spectrum is of independent electrons on a finer mesh, with the empty bands raised by HSE06's shift. The index is at 633 nm, from ε∞ in a finite field, with that spectrum's dispersion. A defect's absorption can pull a cell's index below √ε∞.", "check_against_measurements": {"summary": "Against measurements on deposited films, at their measured densities, this method's mean error, and its root-mean-square error in a change, were: Young's modulus 15% high and 31% (9 cases, and 4 with no value); index 31% high and 76% (10 cases, and 7 with no value); dielectric constant κ 4% low and 23% (13 cases, and 1 with no value). Over amorphous materials of all sorts, they were 1% high and 2% for 50 bond lengths, and 1% high and 13% for 53 coordination numbers. The index did no better than predicting no change. No formation energy or thermal conductivity was compared.", "properties": {"Young's modulus": {"bar": "missed, with an error in a change of 31%, against a bar of 22% and 143% for predicting no change", "least_change_taken_as_resolved": "37%"}, "dielectric constant κ": {"bar": "missed, with an error in a change of 23%, against a bar of 15% and 40% for predicting no change", "least_change_taken_as_resolved": "27%"}, "mean bond length": {"bar": "missed, with an error in a change of 2.7% among films, against a bar of 2% and 22% for predicting no change", "least_change_taken_as_resolved": "4%"}, "mean coordination number": {"bar": "missed, with an error in a change of 13% (15% among films), against a bar of 10% and 69% for predicting no change", "least_change_taken_as_resolved": "17%"}}, "failed": {"refractive index": "an error in a change of 76%, against a bar of 3.5% and 18% for predicting no change"}}, "caution": "Some of these results are doubtful; see the notes after them.", "atoms_in_the_cell": {"C": 48, "N": 24, "Si": 24}, "density_g_per_cm3": 3.194, "youngs_modulus_gpa": 370.703, "mean_coordination": 3.5, "mean_bond_length_angstrom": 1.658, "formation_energy_ev_per_atom": -0.099, "pressure_gpa": 11.359, "bulk_modulus_gpa": 252.332, "shear_modulus_gpa": 147.673, "hse06_gap_between_levels_at_gamma_ev": 0.788, "failures": ["It gave no response to a field. The electrons didn't reach self-consistency."], "structure_from_the_learned_potential": {"cubic_cell_side_angstrom": 9.379, "positions_angstrom": {"C": [[7.641, 1.832, 6.678], [5.627, 6.979, 3.09], [6.208, 3.33, 1.912], [8.858, 3.506, 5.518], [7.936, 7.47, 0.598], [7.211, 0.44, 4.258], [0.013, 5.623, 4.676], [6.523, 3.116, 3.227], [7.701, 5.586, 2.891], [7.079, 6.278, 5.156], [8.266, 2.262, 5.516], [0.098, 5.66, 6.258], [6.78, 0.738, 1.912], [6.232, 1.102, 8.948], [3.394, 2.291, 0.232], [7.634, 2.681, 7.817], [6.641, 0.018, 5.43], [6.576, 0.009, 3.048], [8.483, 4.658, 2.148], [7.003, 2.288, 8.97], [4.85, 9.062, 0.905], [8.783, 4.378, 6.588], [6.021, 5.926, 9.314], [7.989, 2.479, 3.135], [4.573, 8.409, 9.136], [7.883, 1.741, 1.766], [4.181, 8.928, 2.19], [5.372, 8.432, 3.128], [4.189, 2.647, 1.365], [6.93, 0.61, 6.673], [8.026, 5.854, 4.236], [5.437, 8.414, 7.971], [5.961, 0.518, 0.837], [4.994, 3.953, 1.361], [6.834, 6.702, 0.944], [7.367, 6.826, 6.387], [8.104, 4.174, 0.815], [6.272, 0.184, 7.822], [8.201, 3.969, 7.778], [8.27, 1.49, 4.239], [9.136, 3.571, 2.988], [5.721, 3.511, 4.431], [7.304, 2.891, 0.911], [8.757, 6.927, 6.843], [8.266, 4.75, 8.952], [0.225, 4.084, 4.385], [5.24, 4.775, 0.058], [6.649, 6.379, 2.351]], "N": [[2.64, 2.733, 5.624], [3.441, 7.743, 8.792], [4.27, 1.137, 4.385], [2.673, 5.388, 5.338], [2.285, 1.539, 0.839], [9.227, 8.396, 3.324], [3.281, 0.608, 7.215], [1.374, 3.956, 0.847], [9.029, 1.004, 1.187], [5.102, 5.495, 6.694], [2.754, 4.677, 7.87], [2.672, 3.882, 3.072], [1.976, 7.451, 6.916], [4.796, 2.816, 7.073], [1.02, 6.321, 9.115], [0.933, 0.33, 5.726], [3.025, 6.154, 1.585], [2.214, 7.59, 3.75], [1.147, 2.268, 7.955], [1.74, 1.407, 3.252], [0.676, 9.052, 8.364], [4.146, 7.863, 5.613], [4.66, 6.069, 3.726], [1.446, 8.358, 1.259]], "Si": [[1.36, 5.619, 1.303], [2.08, 3.952, 4.643], [4.995, 9.049, 4.802], [0.559, 8.418, 6.772], [2.767, 7.785, 2.153], [8.77, 6.488, 8.697], [1.748, 7.854, 9.026], [3.477, 1.258, 2.796], [1.894, 5.734, 6.842], [3.866, 4.962, 2.464], [0.856, 1.13, 9.257], [0.538, 0.494, 4.052], [2.082, 3.455, 8.8], [4.435, 2.552, 5.342], [3.317, 6.768, 4.679], [1.931, 1.515, 6.563], [0.685, 6.853, 3.398], [9.114, 8.637, 1.608], [5.985, 6.696, 7.56], [5.647, 5.175, 5.082], [4.449, 4.366, 7.759], [1.437, 2.815, 2.185], [4.355, 1.582, 8.137], [3.518, 8.288, 7.115]]}}, "structure_relaxed_by_dft": {"cubic_cell_side_angstrom": 9.379, "positions_angstrom": {"C": [[7.645, 1.834, 6.68], [5.568, 6.975, 3.023], [6.226, 3.35, 1.932], [8.863, 3.492, 5.511], [7.946, 7.529, 0.571], [7.222, 0.425, 4.25], [0.002, 5.602, 4.66], [6.533, 3.121, 3.237], [7.641, 5.537, 2.909], [7.068, 6.281, 5.183], [8.296, 2.249, 5.511], [0.095, 5.668, 6.228], [6.778, 0.757, 1.912], [6.301, 1.085, 8.963], [3.358, 2.271, 0.239], [7.619, 2.698, 7.805], [6.663, 9.366, 5.431], [6.574, 0.017, 3.051], [8.466, 4.657, 2.172], [7.014, 2.291, 8.977], [4.843, 9.077, 0.9], [8.773, 4.387, 6.584], [6.044, 5.915, 9.353], [8.001, 2.473, 3.136], [4.573, 8.395, 9.153], [7.889, 1.754, 1.773], [4.173, 8.962, 2.191], [5.348, 8.44, 3.086], [4.16, 2.623, 1.359], [6.919, 0.623, 6.67], [7.99, 5.831, 4.252], [5.411, 8.42, 7.958], [5.967, 0.534, 0.842], [4.989, 3.907, 1.37], [6.874, 6.761, 0.959], [7.387, 6.843, 6.399], [8.113, 4.184, 0.808], [6.246, 0.213, 7.823], [8.173, 3.997, 7.761], [8.293, 1.472, 4.235], [9.145, 3.556, 2.992], [5.699, 3.519, 4.444], [7.321, 2.896, 0.923], [8.788, 6.94, 6.815], [8.232, 4.778, 8.958], [0.22, 4.079, 4.376], [5.237, 4.78, 0.088], [6.621, 6.418, 2.353]], "N": [[2.639, 2.725, 5.623], [3.447, 7.714, 8.796], [4.283, 1.14, 4.401], [2.685, 5.369, 5.324], [2.22, 1.552, 0.802], [9.219, 8.376, 3.304], [3.273, 0.61, 7.203], [1.359, 3.968, 0.845], [9.034, 1.02, 1.183], [5.092, 5.524, 6.722], [2.74, 4.669, 7.878], [2.664, 3.847, 3.05], [2.006, 7.441, 6.92], [4.787, 2.834, 7.1], [1.013, 6.324, 9.107], [0.945, 0.312, 5.714], [3.037, 6.14, 1.618], [2.222, 7.579, 3.751], [1.128, 2.269, 7.927], [1.747, 1.397, 3.249], [0.677, 9.047, 8.361], [4.144, 7.872, 5.599], [4.672, 6.061, 3.751], [1.448, 8.322, 1.262]], "Si": [[1.4, 5.618, 1.267], [2.082, 3.931, 4.629], [5.011, 9.04, 4.796], [0.586, 8.409, 6.763], [2.786, 7.787, 2.155], [8.768, 6.517, 8.673], [1.76, 7.853, 9.01], [3.491, 1.265, 2.833], [1.903, 5.724, 6.824], [3.881, 4.936, 2.498], [0.82, 1.139, 9.218], [0.549, 0.479, 4.042], [2.055, 3.444, 8.798], [4.441, 2.558, 5.362], [3.329, 6.761, 4.687], [1.919, 1.51, 6.549], [0.703, 6.847, 3.408], [9.128, 8.652, 1.595], [5.995, 6.707, 7.603], [5.637, 5.185, 5.103], [4.447, 4.384, 7.781], [1.412, 2.796, 2.166], [4.325, 1.583, 8.132], [3.576, 8.285, 7.13]]}}, "notes_on_the_results": {"known_limit": "A later test found that the cells of amorphous C₅₀N₂₅Si₂₅ at 3.194 g/cm³ (a packing of 103) have partly unmixed. On average, C is 76% of the atoms in a cell's richer half and 19% in the other, where a random mix would give about 58% and 42%. The means over the cells may therefore depend on their size, and needn't be a uniform film's. "}, "run_times": ["melt and quenches on learned NEPs in LAMMPS, and an anneal on PET-MAD-S 1.6, 6 runs (96 atoms): 2,769 to 3,360 s each on 4 vCPUs (Intel Xeon).", "r²SCAN+rVV10 relaxation in VASP, 5 runs (96 atoms): 214 to 599 s each on 16 vCPUs (AMD EPYC, Intel Xeon).", "r²SCAN response to a field in VASP (96 atoms): 1,631 s on 16 vCPUs (AMD EPYC).", "r²SCAN+rVV10 force constants in VASP (96 atoms): 420 s on 16 vCPUs (AMD EPYC).", "r²SCAN+rVV10 elastic constants in VASP, 5 runs (96 atoms): 344 to 931 s each on 16 vCPUs (AMD EPYC, Intel Xeon).", "HSE06 levels in VASP, 3 runs (96 atoms): 81 to 379 s each on 16 vCPUs (AMD EPYC, Intel Xeon).", "r²SCAN optical spectrum in VASP, 3 runs (96 atoms): 154 to 528 s each on 16 vCPUs (AMD EPYC, Intel Xeon).", "r²SCAN response to a field in VASP, with no result, 2 runs: 41 to 1,516 s each on 16 vCPUs (AMD EPYC, Intel Xeon)."]}